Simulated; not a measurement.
{"formula": "C14H8O3", "space_group": "C2/c", "property": "relaxed structure and formation energy", "method": {"name": "r²SCAN+rVV10", "program": "dft", "known_error": "On molecular and organic crystals with hydrogen in our tests, none with a Hubbard U, it put 14 formation energies 0.1 eV per atom below their measured enthalpies, and made volumes 5% too small, on average. Its competing phases and elements may have used any of our builds. Put on one zero, their energies agreed within 0.13 meV per atom in nine of ten, but about one magnetic run in fifty ended in another state."}, "notes": ["The hull is built from a list of measured and predicted phases of these elements, in the same method. Most of those were relaxed by a learned potential and then loosely by DFT, which in a few left the potential's cell as it was.", "The formation energy leaves out zero-point energy, which matters with so much hydrogen.", "The cohesive energy is relative to free atoms, and not to free molecules.", "An organic compound can lie far above the hull and still keep, since its bonds change only over high barriers.", "The groups are judged by their atoms' distances, and leave out bonds to metals.", "A label such as C1 counts that element's sites, in the structure's order.", "The formation energy is relative to graphite, H₂ molecules and O₂ molecules.", "Our list of phases has no other structure of this formula, so none was compared.", "In a crystal of molecules, the gap in r²SCAN+rVV10 was typically 35 to 45% narrower than by G₀W₀ in our tests."], "values": {"formation_energy_eV_per_atom": -0.217, "energy_above_hull_meV_per_atom": 193, "cohesive_energy_eV_per_atom": 5.62, "band_gap_eV": 2.23, "gap_is_direct": false, "least_direct_gap_eV": 2.26, "density_g_per_cm3": 1.62, "volume_Å3_per_atom": 9.17, "magnetic_order": "none", "covalent_groups_of_non_metals_per_formula_unit": {"C14H8O3": 1}, "dimensions_of_bonding": 0, "is_polar": false, "nearest_neighbours_Å": {"C–H": 1.08, "C–O": 1.21, "C–C": 1.39}, "neighbours": {"C1, C2 and C5": "3 C at 1.39 to 1.45 Å", "C3": "2 H at 1.09 Å (106° apart) and 2 C at 1.50 and 1.56 Å (C–C–C 105°)", "C4": "3 C (1 at 1.39, 1 at 1.40 and 1 at 1.50 Å)", "C6": "2 O at 1.21 and 1.40 Å and 1 C at 1.45 Å", "C7 and C8": "1 H at 1.08 Å and 2 C at 1.39 to 1.41 Å (C–C–C 119 to 122°)", "H1, H2, H3 and H4": "1 C at 1.08 to 1.09 Å", "O1": "2 C at 1.40 Å (127° apart)", "O2": "1 C at 1.21 Å"}, "lowest_mixture_of_other_formulas": [{"formula": "C", "share_of_atoms": 0.54}, {"formula": "H2O", "space_group": "R-3", "share_of_atoms": 0.36, "formation_energy_eV_per_atom": -1.067, "structure_is_from": "the Materials Project"}, {"formula": "CH4", "space_group": "I-43m", "share_of_atoms": 0.1, "formation_energy_eV_per_atom": -0.258, "structure_is_from": "the Materials Project"}], "energy_above_that_mixture_meV_per_atom": 193}, "structure": {"cell": {"a": 14.308, "b": 9.513, "c": 7.502, "beta": 116.03}, "sites": [["C", "4e", 0, 0.0135, 0.25], ["C", "4e", 0, 0.8668, 0.25], ["C", "8f", 0.0531, 0.3669, 0.8445], ["C", "8f", 0.08, 0.2143, 0.8913], ["C", "8f", 0.085, 0.0819, 0.401], ["C", "8f", 0.0843, 0.2345, 0.4038], ["C", "8f", 0.1632, 0.1456, 0.0395], ["C", "8f", 0.1648, -0.0023, 0.0422], ["H", "8f", 0.0482, 0.4211, 0.9686], ["H", "8f", 0.1132, 0.422, 0.8192], ["H", "8f", 0.2295, 0.0567, 0.6583], ["H", "8f", 0.2265, 0.2021, 0.1555], ["O", "4e", 0, 0.3, 0.25], ["O", "8f", 0.1477, 0.3112, 0.5247]], "relaxed_in": "r²SCAN+rVV10", "before_relaxation": {"source": "a measured one from the Crystallography Open Database", "space_group": "C2/c", "cell": {"a": 15.14, "b": 9.671, "c": 7.621, "beta": 117.85}, "sites": [["C", "4e", 0, 0.0099, 0.25], ["C", "4e", 0, 0.8661, 0.25], ["C", "8f", 0.052, 0.3642, 0.8429], ["C", "8f", 0.0789, 0.2131, 0.8912], ["C", "8f", 0.0836, 0.0776, 0.3994], ["C", "8f", 0.0836, 0.2285, 0.4006], ["C", "8f", 0.1596, 0.1457, 0.0358], ["C", "8f", 0.1617, 0.0003, 0.0386], ["H", "8f", 0.053, 0.409, 0.959], ["H", "8f", 0.101, 0.411, 0.812], ["H", "8f", 0.215, 0.046, 0.636], ["H", "8f", 0.217, 0.194, 0.138], ["O", "4e", 0, 0.293, 0.25], ["O", "8f", 0.1463, 0.3033, 0.5169]]}}, "measured": ["Measured at 296 K: a = 15.140 Å, b = 9.671 Å, c = 7.621 Å and β = 117.85° (Blackburn et al., Acta Crystallographica C, 1999; COD 2009121). The relaxed volume is 7.0% smaller. In the measured cell, the relaxed fractional coordinates put every atom but H within 0.10 Å of its measured place, and every H within 0.23 Å. A measured place of H is often rough, above all where it was found with X-rays, which hardly see H and put it too near the atom that it is bonded to."], "notes_on_the_results": {"notes": ["DFT reaches this structure both by itself and after a learned potential has taken the relaxation's first steps. No distortion of lower symmetry was looked for, except any that an order of spins or orbitals brings, so the crystal may be unstable against one.", "Its volume ends 7% smaller than in the measured structure from which it began. The calculation leaves out thermal and zero-point expansion.", "The strongest bonds, judged by their lengths, form separate C₁₄H₈O₃ groups, and the shortest contact between those is H–H at 2.23 Å. Between atoms other than H it is C–O at 3.23 Å.", "No moments survive from a start with parallel spins.", "The band gap is indirect, from the zone-boundary point k = (0.5, 0.5, −0.5) to Γ. The least direct gap lies at Γ. Here k is in the reciprocal axes of the conventional cell."]}, "run_times": {"relaxation_and_ground_state": ["The learned potential PET-MAD, first guess at the structure, which DFT may not use (50 atoms): 41 s on 4 vCPUs (AMD EPYC).", "r²SCAN+rVV10 single point, 2 runs (50 atoms, 24 k-points, spin-polarised): 10 to 11 s each on 16 vCPUs (AMD EPYC).", "r²SCAN+rVV10 relaxation, 5 runs (50 atoms): from 8 s (24 k-points, 2 steps) to 31 s (24 k-points, 13 steps) on 16 vCPUs (AMD EPYC), summing to 85 s.", "r²SCAN+rVV10 single point with band energies, 2 runs (50 atoms, 24 k-points): 14 s (bands at 31 k-points) and 18 s (bands at 71 k-points) on 16 vCPUs (AMD EPYC).", "Together these used 40 vCPU-minutes."]}}